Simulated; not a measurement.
{"formula": "TeSO4", "space_group": "C2/c", "property": "refractive index and optical absorption", "method": {"name": "r²SCAN+rVV10 by independent particles, moved to HSE06's gap, without excitons, local fields, phonons or spin–orbit coupling", "program": "dft", "known_error": "In our tests on 54 crystals with direct gaps over 1.2 eV, it missed the refractive index measured below the gap by 3% on average, while Abbe numbers were about a quarter too high, and absorption near the edge was often only half the measured."}, "notes": ["Local fields would lower the index and the absorption most for light polarised perpendicular to its chains. If p, d or f levels of Te form a band edge, spin–orbit coupling mixes them, which can brighten a weak or forbidden transition, though not one that parity forbids, and can shrink the spread between polarisations.", "The onsets share the error of HSE06's gap. In our tests on 150 semiconductors to which it gave 1 to 4 eV, HSE06 missed the measured gap by 0.3 eV on average, and was up to about 1 eV too narrow in ionic ones.", "Coordinates of k are in the reciprocal axes of the conventional cell.", "The remaining notes are on the crystal's structure and ground state.", "The gap in r²SCAN+rVV10 is typically 20 to 30% too narrow, by our tests."], "values": {"refractive_index_at_long_wavelengths": 1.8, "electronic_permittivity": 3.24, "refractive_index_at_589_nm": 1.85, "refractive_index_at_589_nm_by_polarisation": {"along b": 1.67, "at 15° from a": 1.85, "at 39° from c": 2.0}, "birefringence_at_long_wavelengths": 0.297, "birefringence_at_589_nm": 0.326, "abbe_number": 23, "onset_of_direct_absorption_at_1_per_μm_eV": 3.91, "onset_above_band_gap_eV": 0.22, "onset_of_direct_absorption_at_10_per_μm_eV": 4.39, "direct_absorption_at_589_nm_per_μm": 0, "efficiency_of_an_ideal_solar_cell_0.5_μm_thick_by_direct_absorption_percent": 0.1}, "structure": {"cell": {"a": 7.769, "b": 12.045, "c": 5.235, "beta": 113.85}, "sites": [["Te", "4e", 0, 0.0704, 0.25], ["S", "4e", 0, 0.3994, 0.25], ["O", "8f", 0.091, 0.3349, 0.5028], ["O", "8f", 0.1564, 0.0345, 0.6704]], "relaxed_in": "r²SCAN+rVV10", "starting_structure": "a calculated one from the Alexandria database"}, "ground_state": {"method": "r²SCAN+rVV10", "program": "dft", "energy_above_hull_meV_per_atom": 163, "magnetic_order": "none"}, "notes_on_the_results": {"notes": ["Every transition is moved up by 0.97 eV, which makes the least direct gap 3.86 eV, as in HSE06. The band gap in HSE06 is 3.69 eV, and without phonons nothing is absorbed between the two.", "The transition across r²SCAN+rVV10's least direct gap, at a point near k = (0, 0.56, 0), is weak: its Kane energy 2|p|²/m is 0.06 eV, as a mean over polarisations. The first transition at that point whose mean Kane energy is 1 eV or more lies 2.11 eV higher.", "Some polarisation reaches 1 per μm at 3.87 eV, and at 4.01 eV all of them do, a spread of 0.14 eV. The first polarisation lies at 7° from c and the last at 55° from a, 65° apart.", "Up to 11 eV, the mean ε₂, smoothed, has 5 peaks, of which the lowest in energy and the most prominent are 1.6 at 4.6 eV, 3.8 at 6.3 eV, 3.4 at 7.7 eV and 3.1 at 9.2 eV.", "The remaining notes are on the crystal's structure and ground state.", "Another structure of this formula, one built by analogy with a form of TeSeO₄, in space group Ima2, whose strongest bonds, judged by their lengths, form a three-dimensional network, lies 72 meV per atom below the crystal."]}, "run_times": {"this_property": ["HSE06 single point with band energies (12 atoms, 45 k-points, bands at 7 k-points): 25 s on 16 vCPUs (AMD EPYC).", "r²SCAN+rVV10 single point with independent-particle optics, 2 runs (12 atoms, 80 k-points): 23 s (1 k-point for the optics, 22 empty bands) and 4.4 min (45 empty bands) on 4 vCPUs (AMD EPYC).", "Together these used 26 vCPU-minutes."]}}